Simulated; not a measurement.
{"formula": "NaZn3(CO3)4", "space_group": "R32", "property": "Bader charges", "method": {"name": "r²SCAN, with Bader's analysis of the density", "program": "our DFT code", "known_error": "In our tests on over 100 crystals, our DFT code's and VASP's mean charges of an element differed by 0.01 e in the median, and by about 0.3 e at most, in perchlorates, where our DFT code's match a calculation with all the electrons."}, "notes": ["A Bader charge is not an oxidation state: in a salt it's usually smaller, and in an alloy it also counts how the atoms share the space.", "Our own script averages the atoms' charges, and gives any maximum of the density on a bond between two like atoms of a non-metal or metalloid to those atoms.", "Electrons between the atoms, as in an electride, count as an atom's unless the density has a maximum there.", "The remaining notes are on the crystal's structure and ground state.", "Without a U, r²SCAN can turn an insulating oxide or halide with moments into a metal.", "r²SCAN can give a metal moments that are too large, or that the real one lacks, and can choose the wrong order."], "caution": "The crystal's structure or ground state is in some doubt; see the notes after the results.", "structure": {"cell": {"a": 9.498, "c": 7.813}, "sites": [["Na", "3a", 0, 0, 0], ["Zn", "9d", 0.5371, 0, 0], ["C", "3b", 0, 0, 0.5], ["C", "9e", 0.4589, 0, 0.5], ["O", "9e", 0.5949, 0, 0.5], ["O", "9e", 0.8652, 0, 0.5], ["O", "18f", 0.0052, 0.2035, 0.188]], "relaxed_in": "r²SCAN", "starting_structure": "a calculated one from the Alexandria database"}, "values": {"mean_charges_e": {"Na": 0.9, "Zn": 1.49, "C": 2.41, "O": -1.25}, "mean_basin_volumes_Å3": {"Na": 8.3, "Zn": 8.7, "C": 2.9, "O": 13.1}}, "ground_state": {"method": "r²SCAN", "program": "our DFT code", "energy_above_hull_meV_per_atom": 40, "magnetic_order": "ferromagnetic", "kind_of_order_is_decided_in_this_method": false}, "notes_on_the_results": {"notes": ["The remaining notes are on the crystal's structure and ground state.", "The magnetic order is undecided, since the lowest states are too close to rank with confidence.", "The ground state's Fermi level lies about 0.2 eV below a gap of about 4.8 eV, with 1 hole between them for every 20 atoms. A functional without exact exchange, or a high symmetry, can spread out a carrier that the real crystal traps."]}, "run_times": {"this_property": ["Our DFT code, r²SCAN single point with Bader charges (20 atoms, 8×8×8 k-mesh, spin-polarised): 89 s on 16 vCPUs (Intel Xeon)."]}}